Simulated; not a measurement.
{"formula": "NaAg5Cl12", "space_group": "P-1", "property": "electric field gradients and quadrupole couplings", "method": {"name": "r²SCAN+rVV10", "program": "dft", "known_error": "In our tests on 74 crystals, none a known magnet or with a U, 83 quadrupole couplings lay typically 10% from the measured ones, but small ones can be far off, and in four salts with nearly degenerate d orbitals Fe's Mössbauer splittings were mostly 1.6 to 3 times too large."}, "notes": ["The gradients are for atoms at rest. Vzz is the tensor's principal value of largest size. A coupling is the size of eQVzz/h, for the isotope's tabulated quadrupole moment Q (Stone, IAEA, INDC(NDS)-0833, 2021). A site's number counts its element's sites in the structure's order.", "The gradients are those of the magnetic state, whose order, uneven filling of the orbitals or slight distortion can give a site a gradient or an asymmetry that the structure's symmetry forbids. Where it makes a site's atoms differ, the largest is given. An NQR line leaves out the hyperfine field of that order, which would split it.", "The remaining notes are on the crystal's structure and ground state.", "Without a U, the gap in r²SCAN+rVV10 of a compound with moments on an open d shell can be several times too narrow.", "r²SCAN+rVV10 can choose the wrong magnetic order, or give one to a crystal that really has none."], "caution": "Some of these results are doubtful; see the notes after them.", "structure": {"cell": {"a": 6.488, "b": 6.478, "c": 11.474, "alpha": 84.67, "beta": 79.44, "gamma": 66.66}, "sites": [["Na", "1a", 0, 0, 0], ["Ag", "1f", 0.5, 0, 0.5], ["Ag", "2i", 0.1653, 0.6691, 0.5044], ["Ag", "2i", 0.3315, 0.3318, 1], ["Cl", "2i", 0.0956, 0.3228, 0.8679], ["Cl", "2i", 0.1665, 0.3846, 0.3753], ["Cl", "2i", 0.1688, 0.955, 0.6299], ["Cl", "2i", 0.2754, 0.0495, 0.1316], ["Cl", "2i", 0.4102, 0.6312, 0.882], ["Cl", "2i", 0.4899, 0.7149, 0.375]], "relaxed_in": "r²SCAN+rVV10", "starting_structure": "a calculated one from the Alexandria database"}, "values": {"sites": {"Na": {"Vzz_1e21_V_per_m2": 1.19, "asymmetry": 0.38, "isotope": "23Na", "quadrupole_coupling_size_MHz": 3.0, "highest_NQR_line_MHz": 1.54}, "Ag1": {"Vzz_1e21_V_per_m2": -6.23, "asymmetry": 0.33}, "Ag2": {"Vzz_1e21_V_per_m2": -5.35, "asymmetry": 0.42}, "Ag3": {"Vzz_1e21_V_per_m2": -9.47, "asymmetry": 0.02}, "Cl1": {"Vzz_1e21_V_per_m2": 22.1, "asymmetry": 0.05, "Vzz_axis": "towards a neighbouring Ag", "isotope": "35Cl", "quadrupole_coupling_size_MHz": 43.7, "highest_NQR_line_MHz": 21.9}, "Cl2": {"Vzz_1e21_V_per_m2": -12.5, "asymmetry": 0.63, "Vzz_axis": "at 89° to its shortest bond (to Ag)", "isotope": "35Cl", "quadrupole_coupling_size_MHz": 24.7, "highest_NQR_line_MHz": 13.1}, "Cl3": {"Vzz_1e21_V_per_m2": -13.4, "asymmetry": 0.14, "Vzz_axis": "at 89° to its shortest bond (to Ag)", "isotope": "35Cl", "quadrupole_coupling_size_MHz": 26.4, "highest_NQR_line_MHz": 13.2}, "Cl4": {"Vzz_1e21_V_per_m2": 22.4, "asymmetry": 0.04, "Vzz_axis": "towards a neighbouring Ag", "isotope": "35Cl", "quadrupole_coupling_size_MHz": 44.3, "highest_NQR_line_MHz": 22.2}, "Cl5": {"Vzz_1e21_V_per_m2": 16.5, "asymmetry": 0.95, "Vzz_axis": "at 41° to its shortest bond (to Ag)", "isotope": "35Cl", "quadrupole_coupling_size_MHz": 32.7, "highest_NQR_line_MHz": 18.7}, "Cl6": {"Vzz_1e21_V_per_m2": -13.2, "asymmetry": 0.17, "Vzz_axis": "at 89° to its shortest bond (to Ag)", "isotope": "35Cl", "quadrupole_coupling_size_MHz": 26.2, "highest_NQR_line_MHz": 13.1}}}, "ground_state": {"method": "r²SCAN+rVV10", "program": "dft", "energy_above_hull_meV_per_atom": 29, "magnetic_order": "antiferromagnetic", "kind_of_order_is_decided_in_this_method": false}, "notes_on_the_results": {"notes": ["By Löwdin's projections, Cl1's p orbital along the axis of Vzz holds 1.59 electrons, and the two across it 1.95 each on average; Cl4's p orbital along the axis of Vzz holds 1.59 electrons, and the two across it 1.95 each on average; Cl5's p orbital along the axis of Vzz holds 1.62 electrons, and the two across it 1.88 each on average. These counts move charge from anions to cations, so they compare only between sites with like neighbours, and to about 0.03 electron. In our tests such counts followed large changes of a gradient, but not always those of about 10%.", "Where the asymmetry is near 1, Vzz's sign and axis say little.", "The remaining notes are on the crystal's structure and ground state.", "The magnetic order is undecided, since the lowest states are too close to rank with confidence.", "The gap depends on the order: in r²SCAN+rVV10 and on the same k-points, another state, with a net moment of 2.0 μB per formula unit, has no gap."]}, "run_times": {"this_property": ["r²SCAN+rVV10 single point with electric field gradients (36 atoms, 128 k-points, spin-polarised): 2.7 min on 16 vCPUs (Intel Xeon).", "r²SCAN+rVV10 single point (36 atoms, 128 k-points, spin-polarised): 4.9 min on 16 vCPUs (Intel Xeon).", "Together these used 2.0 vCPU-hours."]}}